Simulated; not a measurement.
{"formula": "YAg(CO3)2", "space_group": "C2/c", "property": "lattice thermal conductivity", "of": {"temperature_K": 300}, "method": {"name": "the phonons' Boltzmann equation with three-phonon, four-phonon and isotope scattering, and wave-like tunnelling between branches, on forces from r²SCAN", "program": "The DFT code, phono3py 4.13 and FourPhonon 1.3, with our own scripts for the force constants", "known_error": "In our tests near 300 K, some in PBEsol, crystals that were too anharmonic for this method or had imaginary modes came out at 0.3 to 4 times the measured value."}, "notes": ["The crystal is taken as perfectly ordered, and any mixing of its elements on one kind of site, as in a solid solution, would usually lower the conductivity, and greatly if their masses differ widely.", "An element's sites are numbered in the order in which the structure lists them.", "Wavevectors q are in the reciprocal axes of the conventional cell.", "The remaining notes are on the crystal's structure and ground state.", "r²SCAN puts Cu's and Ag's filled d levels too high, so such a compound's gap is typically 0.8 to 1.5 eV too narrow, and can close."], "caution": "Some of these results are doubtful; see the notes after them.", "structure": {"cell": {"a": 9.583, "b": 8.234, "c": 7.195, "beta": 119.97}, "sites": [["Ag", "4e", 0, 0.0704, 0.25], ["Y", "4e", 0, 0.5873, 0.25], ["C", "8f", 0.239, 0.3642, 0.2792], ["O", "8f", 0.0932, 0.3753, 0.1169], ["O", "8f", 0.1537, 0.2151, 0.7327], ["O", "8f", 0.2364, 0.0565, 0.5526]], "relaxed_in": "r²SCAN", "starting_structure": "a calculated one from the Alexandria database"}, "values": {"conductivity_W_per_m_K": null}, "ground_state": {"method": "r²SCAN", "program": "dft", "energy_above_hull_meV_per_atom": 9, "magnetic_order": "none"}, "notes_on_the_results": {"notes": ["The conductivity isn't settled, since the calculation gives its phonons a mean width of 8.3% of their frequencies, which is too wide for the method, whose limit is 8%. That width may be the method's error, since the crystal has stiff bonds, with phonons up to 1630 cm⁻¹, and where such bonds swing, as in a molecular ion, this method can overstate four-phonon scattering. Without four-phonon scattering, whose calculated rates are unsure once they are so high, the mean width would be 3.9%. The fitted force constants give no imaginary phonon.", "The solution itself came to 1.14 W/(m K), as a mean over directions. That and the figures below may be far off, and count as no values. In our tests, crystals that were too anharmonic mostly came out at 0.4 to 0.9 times their measured conductivities, but CuI at 4 times. The force constants were fitted to the forces in 70 randomly displaced supercells, with Born charges found by perturbation theory with r²SCAN.", "By direction, the solution came to 1.31 W/(m K) along a, 0.81 along b and 1.16 along c, and its principal values are 0.81, 1.15 and 1.46. The lowest lies along b.", "The heat capacity is 2.18 MJ/(m³ K). In displacements as large as classical thermal motion's, the cubic forces are 13% of the harmonic ones. The strongest bonds set that figure, which says little of a loosely held atom. Over all the modes, most of which carry little heat, the phonons' widths are on average 8.3% of their frequencies, and would be 3.9% without four-phonon scattering. Four-phonon collisions make 48% of the scattering of those that carry the heat.", "Half of the heat is carried by phonons below 64 cm⁻¹, and nine tenths below 288, in a spectrum that reaches 1630 and whose widest gap runs from 370 to 664. Half is carried by free paths of over 2.6 nm, in modes that hold 2.5% of the heat capacity. Half is carried by phonons that are faster than 2.2 km/s, and half by those that live longer than 1.4 ps. These medians follow whichever modes still carry the heat, so more scattering can raise them.", "By frequency, in steps of 50 cm⁻¹ from zero, the shares of the heat are 38, 30, 8, 6, 5, 6 and 5%, with 3% above 350. By branch, counted from the lowest at each wavevector, the first 6 carry 11, 20, 4, 6, 14 and 7%, and the other 54 together 38%.", "These are the 8 modes with the largest shares of the heat on this mesh of 350 wavevectors, each with its number of equivalent wavevectors, its frequency, speed and lifetime, and their joint share: branch 2 at q = (0, 0, 1/7), ×2, 20 cm⁻¹, 2.8 km/s, 19 ps, 3.8%; branch 2 at q = (1/5, 1/5, −1/7), ×4, 24 cm⁻¹, 2.9 km/s, 7.2 ps, 3.0%; branch 4 at q = (0, 0, 1/7), ×2, 49 cm⁻¹, 6.0 km/s, 2.8 ps, 2.5%; branch 2 at q = (1/5, 0, 0), ×2, 29 cm⁻¹, 3.1 km/s, 8.6 ps, 2.2%; branch 2 at q = (0, 1/5, 1/7), ×4, 32 cm⁻¹, 3.2 km/s, 4.3 ps, 2.1%; branch 4 at q = (1/5, 0, 0), ×2, 50 cm⁻¹, 6.0 km/s, 2.1 ps, 1.9%; branch 2 at q = (1/5, 0, −1/7), ×2, 23 cm⁻¹, 2.8 km/s, 8.7 ps, 1.8%; branch 3 at q = (0, 1/5, 0), ×2, 29 cm⁻¹, 2.8 km/s, 6.4 ps, 1.5%. The modes nearest Γ also stand for the longer waves that the mesh misses, so their shares, and those of the lowest frequencies, depend on the mesh. The four-phonon rates are sampled at random, so the lifetime and share of a mode that is scattered mostly that way can be far off.", "It would be 71% higher without four-phonon scattering, the same with one isotope of each element, and the same by relaxation times, which treat every collision as resisting the flow. Tunnelling between modes gives 43% of it, or 0.49 W/(m K), which is left out of the shares of the heat above. Our own correction for the longest sound waves, which phono3py's mesh samples poorly, gives 6% of the conductivity. In grains of 100 nm, whose walls scatter every phonon, it is 1.09 W/(m K), or 96% as much. That includes 0.49 W/(m K) of tunnelling, which was calculated again with the walls' scattering added to the modes' widths. Of the heat in those grains, tunnelling aside, half is carried below 66 cm⁻¹ and nine tenths below 291, and the lowest three branches carry 32%. With tunnelling, the conductivity within such a grain is 1.25 W/(m K) along a, 0.78 along b and 1.10 along c. Tunnelling isn't calculated again for the mean values without four-phonon scattering and with one isotope of each element, but is held at 0.49 W/(m K).", "By the fitted force constants, the lowest optical mode at Γ is 50 cm⁻¹, with 90% of its kinetic energy on Ag; and the lowest mode of the waves that double the cell, at q = (1/2, 1/2, 0), is 35 cm⁻¹, with 40% of its kinetic energy on Y, 32% on O (19% on O1) and 21% on Ag. Under 40 cm⁻¹ the fit can be off by tens of cm⁻¹, and can hide a weak instability. A mode can be low because its atoms are heavy, so these shares needn't show which atom is held most loosely.", "At 300 K its phonons are strongly damped. Heat then also shifts their frequencies, which is left out, and can change the value by a third or more. The widths and the four-phonon share may be too high, and the conductivity too low, since the crystal has stiff bonds, with phonons up to 1630 cm⁻¹, and where such bonds swing, as in a molecular ion, this method can overstate four-phonon scattering.", "A separate calculation of its harmonic spectrum, by frozen waves, found no imaginary mode at its own wavevectors."]}, "run_times": {"this_property": ["Drawing of randomly displaced supercells: 2 s on 4 vCPUs (AMD EPYC).", "r²SCAN single point, 64 runs: from 5 s (100 atoms, 2 k-points) to 19 s (100 atoms, 9 k-points) on 16 vCPUs, summing to 11 min.", "r²SCAN single point, 10 runs: from 13 s (80 atoms, 2 k-points) to 19 s (60 atoms, 4 k-points) on 4 vCPUs (AMD EPYC), summing to 2.8 min.", "r²SCAN DFPT permittivity and Born charges with their ground state (20 atoms, 36 k-points, further k-points of its own for the field's response): 17 s on 16 vCPUs (AMD EPYC).", "phono3py and FourPhonon, phonon Boltzmann transport with three-phonon scattering and randomly sampled four-phonon processes, after a fit of force constants to given forces (20 atoms, 350 three-phonon q-points): 7.8 min on 16 vCPUs (AMD EPYC).", "Together these used 5.3 vCPU-hours."]}}